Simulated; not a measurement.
{"material": "GaN with Li on 12.5% of the cation sites and Zr on 25% of the cation sites, stress-free", "series": ["GaN with 6 Li on cation sites and 12 X on cation sites, in a cell of 48 formula units, stress-free: the element X changes", "GaN with n Li on cation sites and 2n Zr on cation sites, in a cell of 48 formula units, stress-free: the number n changes"], "method": "Plane-wave PAW DFT in our DFT code, with static nuclei, in a neutral periodic cell of 48 formula units, Ga30Zr12Li6N48. Structures were searched with the learned potential PET-MAD, which also proposed the steps, and relaxed on r²SCAN+rVV10's forces at the k-point (¼, ¼, ¼). Values in r²SCAN, PBEsol and LDA are each relaxed again in that functional, on its own lattice, and HSE06's are single points on the r²SCAN+rVV10 structures. Energies, gaps and charges are taken on four k-points that include Γ, after a search for lower electronic states, which also tries spin in the main method, and in the others if the gap is narrow. A gap is between the last filled and the first empty level there, a defect's included. The smooth cutoff is centred at 570 eV, or 510 eV in HSE06. The cell's size and c/a are free, and it keeps its hexagonal shape. The cations are in one fixed quasi-random arrangement. Coordinations are Hoppe's effective ones, with their weighted bond lengths. The dopants' and vacancies' sites aren't searched again in the reversed state, so it can differ in energy. Uniform reversal is a climbing elastic band on which the columns of atoms along c are held in step. The atoms are otherwise free. A barrier is its top over the starting state. That top wasn't tested for a second unstable direction, so a lower way may lie beside it. The polarisation is half the charge that a reversal moves along c, by Berry phases. Those phases, and the images' and the reversed state's energies, are at (¼, ¼, ¼). The steepest slope is the field along c at which the band's own path would run downhill throughout. Nothing is relaxed in a field, so it only estimates the intrinsic coercive field. Real films switch by nuclei and moving walls, at lower fields. The free path holds no atoms, and its barrier depends on the cell's size. It was searched with PET-MAD, on which its way between the saddles rests. The other methods have only the saddle that is highest in the main one.", "known_errors": ["The checks against measurements give mean differences, for r²SCAN+rVV10 unless another method is named. Our marks were set beforehand. A value's is in brackets, and changes between compositions or stresses have to be within 50% of their size, with 80% going the right way.", "The polarisation, against the remanent one of AlScN, AlBN, AlYN, AlGdN, GaScN and ZnMgO films: 7% off on 15 values (mark 10%); the changes are 37% off; 6 of 6 go the right way. This met our marks.", "The steepest slope of a uniform reversal's energy against its polarisation, in stress-free cells, against alloy films' coercive fields: 4.0 times as large on 9 values (mark 50%). This missed our marks. In clamped AlScN it's 6 times. Films switch by nuclei and moving walls.", "That slope's relative changes, against those of coercive fields: the changes are 39% off; 12 of 14 go the right way. This met our marks.", "Barriers have no measured values. Other dopants weren't checked, nor the effects of vacancies.", "VASP's r²SCAN+rVV10 differs by 1% on 6 barriers (of 228 meV per formula unit on average).", "In undoped crystals, on 24 barriers (of 409 meV per formula unit on average), the differences from the RPA are 3% for r²SCAN+rVV10, 4% for r²SCAN, 8% for PBEsol, 4% for LDA and 2% for HSE06.", "The free path is searched twice, the second time harder, and the lower sound one is kept. ", "Our DFT code warns that the Berry phases' mesh is coarse, but 2×2×4 k-points changed 7 polarisations by 0.2% at most.", "Another quasi-random arrangement of the dopants changed 12 uniform barriers by 4% on average, and 19 meV per formula unit at most."], "starting_state": {"r²SCAN+rVV10": {"a_A": 3.33, "c_A": 5.112, "c_over_a": 1.535, "mean_u": 0.3944, "least_and_most_buckling_of_a_column_A": [0.36, 0.64], "volume_per_cation_site_A3": 24.54, "by_element": {"Ga": {"coordination": 3.9, "bond_A": 1.958, "bader_charge_e": 1.64}, "Li": {"coordination": 3.8, "bond_A": 2.087, "bader_charge_e": 0.88}, "Zr": {"coordination": 4.0, "bond_A": 2.065, "bader_charge_e": 2.29}, "N": {"coordination": 3.8, "bond_A": 1.994, "bader_charge_e": -1.71}}}, "gap_eV": {"r²SCAN+rVV10": 2.0, "HSE06": 2.72}}, "uniform_reversal": {"by the layered hexagonal structure": {"motion": "Each buckled layer flattens, and buckles the other way.", "barrier_meV_per_formula_unit": {"r²SCAN+rVV10": 146.9, "r²SCAN": 155.1, "PBEsol": 130.1, "LDA": 132.5, "HSE06": 147.3}, "polarisation_uC_per_cm2": {"r²SCAN+rVV10": 108.0, "r²SCAN": 108.8, "PBEsol": 107.4, "LDA": 107.8}, "steepest_slope_as_a_field_there_and_back_MV_per_cm": {"r²SCAN+rVV10": [14.0, 15.4], "r²SCAN": [14.1, 15.8], "PBEsol": [12.5, 13.6], "LDA": [13.1, 14.2]}, "reversed_state's_energy_meV_per_formula_unit": {"r²SCAN+rVV10": -2.2, "r²SCAN": -3.2, "PBEsol": -2.0, "LDA": -0.6}, "r²SCAN+rVV10": {"anions'_mean_travel_against_the_cations_A": 1.095, "effective_charge_of_an_anion_over_that_travel_e": -3.02, "images": {"charge_switched_uC_per_cm2": [0.0, 7.8, 18.6, 33.5, 55.2, 81.6, 108.8, 143.1, 169.6, 187.8, 200.1, 209.2, 216.0], "energy_meV_per_formula_unit": [0.0, 6.1, 25.9, 57.9, 98.2, 133.5, 146.9, 126.4, 86.6, 48.9, 19.9, 3.1, -2.2], "largest_force_left_eV_per_A": 0.05}}, "top": {"r²SCAN+rVV10": {"a_A": 3.454, "c_A": 4.605, "c_over_a": 1.333, "mean_u": 0.5014, "least_and_most_buckling_of_a_column_A": [-0.04, 0.04], "volume_per_cation_site_A3": 23.79, "by_element": {"Ga": {"coordination": 3.8, "bond_A": 1.984, "bader_charge_e": 1.67}, "Li": {"coordination": 4.3, "bond_A": 2.142, "bader_charge_e": 0.88}, "Zr": {"coordination": 4.5, "bond_A": 2.101, "bader_charge_e": 2.31}, "N": {"coordination": 4.0, "bond_A": 2.028, "bader_charge_e": -1.73}}}, "gap_eV": {"r²SCAN+rVV10": 1.8, "HSE06": 2.55}}}}, "lowest_free_path_found": {"search": "PET-MAD relaxed 10 paths, towards 1 reversed state. The one that was kept, by its r²SCAN+rVV10 top, began as the route by the layered hexagonal structure, taken by single columns. It has 17 high summits in PET-MAD, of which r²SCAN+rVV10 refined 1.", "barrier_meV_per_formula_unit": {"r²SCAN+rVV10": 64.8, "PBEsol": 60.9, "LDA": 64.1, "HSE06": 59.0}, "r²SCAN+rVV10": {"barrier_eV_per_cell": 3.11, "barrier_over_the_lowest_uniform_one": 0.44, "columns_at_the_top": {"under a fifth of the way": 9, "on their way": 2, "over four fifths of the way": 13}}, "top": {"r²SCAN+rVV10": {"a_A": 3.344, "c_A": 5.133, "c_over_a": 1.535, "mean_u": 0.5155, "least_and_most_buckling_of_a_column_A": [-0.65, 0.63], "volume_per_cation_site_A3": 24.85, "by_element": {"Ga": {"coordination": 3.8, "bond_A": 1.953, "bader_charge_e": 1.64}, "Li": {"coordination": 3.6, "bond_A": 2.069, "bader_charge_e": 0.88}, "Zr": {"coordination": 4.0, "bond_A": 2.072, "bader_charge_e": 2.3}, "N": {"coordination": 3.8, "bond_A": 1.991, "bader_charge_e": -1.71}}}, "gap_eV": {"r²SCAN+rVV10": 2.02, "HSE06": 2.77}}}, "changes": {"from": "GaN, stress-free", "the barrier to uniform reversal by the layered hexagonal structure, in meV per formula unit": {"r²SCAN+rVV10": -343.3, "r²SCAN": -340.3, "PBEsol": -338.0, "LDA": -354.5, "HSE06": -342.4, "methods_agree_on_the_sign": "yes"}, "the barrier on the lowest free path found, in meV per formula unit": {"r²SCAN+rVV10": -61.4, "PBEsol": -57.6, "LDA": -62.5, "HSE06": -57.4, "methods_agree_on_the_sign": "yes among these, but there is no value in r²SCAN"}, "the polarisation that reverses by the layered hexagonal structure, in μC/cm²": {"r²SCAN+rVV10": -26.2, "r²SCAN": -24.7, "PBEsol": -26.3, "LDA": -28.8, "methods_agree_on_the_sign": "yes"}}, "r²SCAN+rVV10_structure_at_the_top_by_the_layered_hexagonal_structure": {"cell_A": [[10.362, 0.0, 0.0], [0.0, 11.965, 0.0], [0.0, 0.0, 9.21]], "fractional_positions": {"Ga": "0.0026 0.0110 0.9981; 0.1631 0.2469 0.9513; 0.9960 0.0101 0.4520; 0.1586 0.2481 0.4914; 0.9938 0.1653 0.7226; 0.1602 0.4139 0.7139; 0.0108 0.6752 0.2534; 0.1610 0.9103 0.2461; 0.9888 0.5002 0.4744; 0.0015 0.6777 0.6907; 0.1507 0.9126 0.7010; 0.3305 0.1646 0.2311; 0.4978 0.4076 0.2312; 0.5027 0.2484 0.4838; 0.3351 0.5046 0.9712; 0.5007 0.7398 0.9875; 0.5004 0.9181 0.2243; 0.5054 0.9091 0.7228; 0.8388 0.2456 0.9821; 0.6657 0.1619 0.2371; 0.6724 0.0007 0.4758; 0.8368 0.2455 0.4662; 0.6756 0.1664 0.7143; 0.8295 0.4139 0.7178; 0.6610 0.5050 0.9902; 0.8391 0.9158 0.2379; 0.6706 0.5028 0.4596; 0.8293 0.7460 0.4574; 0.6744 0.6738 0.7215; 0.8438 0.9166 0.7093", "Li": "0.0023 0.1633 0.2247; 0.1704 0.7512 0.4786; 0.3293 0.1756 0.7188; 0.3322 0.6723 0.2254; 0.3338 0.6765 0.7150; 0.6645 0.6667 0.2264", "Zr": "0.1668 0.4041 0.2221; 0.9975 0.4980 0.9580; 0.1735 0.7496 0.9714; 0.3269 0.9997 0.9605; 0.5002 0.2498 0.9710; 0.3320 0.0083 0.4877; 0.5089 0.4220 0.7201; 0.3281 0.5060 0.4742; 0.5041 0.7494 0.4551; 0.6738 0.9973 0.9717; 0.8251 0.4114 0.2268; 0.8336 0.7489 0.9918", "N": "0.9998 0.9951 0.2262; 0.1723 0.2395 0.2234; 0.9956 0.1683 0.4900; 0.1473 0.4157 0.4669; 0.9972 0.0020 0.7256; 0.1531 0.2555 0.7211; 0.9992 0.1704 0.9582; 0.1746 0.4145 0.9743; 0.9950 0.5087 0.2156; 0.1607 0.7551 0.2089; 0.9882 0.6594 0.4726; 0.1561 0.9296 0.4721; 0.9951 0.5004 0.7219; 0.1538 0.7566 0.7334; 0.0001 0.6625 0.9706; 0.1571 0.9255 0.9758; 0.3346 0.9999 0.2254; 0.5009 0.2434 0.2233; 0.3337 0.1812 0.4734; 0.5128 0.4134 0.4814; 0.3327 0.9883 0.7222; 0.5162 0.2496 0.7325; 0.3258 0.1712 0.9750; 0.4984 0.4226 0.9704; 0.3391 0.4827 0.2344; 0.5050 0.7614 0.2270; 0.3362 0.6675 0.4732; 0.5101 0.9277 0.4767; 0.3250 0.4867 0.7132; 0.5156 0.7531 0.7249; 0.3420 0.6596 0.9741; 0.5012 0.9080 0.9727; 0.6684 0.9995 0.2232; 0.8240 0.2416 0.2265; 0.6675 0.1655 0.4750; 0.8300 0.4129 0.4692; 0.6737 0.0012 0.7257; 0.8302 0.2531 0.7232; 0.6761 0.1682 0.9772; 0.8220 0.4115 0.9781; 0.6524 0.4909 0.2234; 0.8427 0.7528 0.2246; 0.6757 0.6590 0.4788; 0.8324 0.9163 0.4702; 0.6808 0.5087 0.7272; 0.8380 0.7551 0.7241; 0.6643 0.6617 0.9695; 0.8464 0.9221 0.9775"}}, "notes_on_the_results": {"doubts": ["In r²SCAN no saddle was found near the free path's top, so it has no value there."]}, "run_times": ["one route's r²SCAN+rVV10 relaxations and elastic bands in our DFT code, with starts and steps from PET-MAD (96 atoms): 864 s on 8 vCPUs (AMD EPYC 9755).", "a search for paths with PET-MAD, and its r²SCAN+rVV10 saddles in our DFT code, 2 runs (96 atoms): 3,085 to 5,437 s each on 16 vCPUs (AMD EPYC 9755, Intel Xeon 6975P-C).", "r²SCAN+rVV10 single points in our DFT code, with a search for lower electronic states and Bader charges (96 atoms): 950 s on 8 vCPUs (AMD EPYC 9755).", "the phases, bands and saddle relaxed again in r²SCAN, in our DFT code, with steps from PET-MAD (96 atoms): 726 s on 8 vCPUs (AMD EPYC 9755).", "r²SCAN single points in our DFT code, with a search for lower electronic states (96 atoms): 451 s on 8 vCPUs (AMD EPYC 9755).", "the phases, bands and saddle relaxed again in PBEsol, in our DFT code, with steps from PET-MAD (96 atoms): 689 s on 8 vCPUs (AMD EPYC 9755).", "PBEsol single points in our DFT code, with a search for lower electronic states (96 atoms): 110 s on 8 vCPUs (AMD EPYC 9755).", "the phases, bands and saddle relaxed again in LDA, in our DFT code, with steps from PET-MAD (96 atoms): 732 s on 8 vCPUs (AMD EPYC 9755).", "LDA single points in our DFT code, with a search for lower electronic states (96 atoms): 110 s on 8 vCPUs (AMD EPYC 9755).", "HSE06 single points in our DFT code, with a search for lower electronic states (96 atoms): 64 s on one H100.", "r²SCAN+rVV10 single points in our DFT code, with a search for lower electronic states and Berry phases (96 atoms): 573 s on 8 vCPUs (AMD EPYC 9755).", "r²SCAN single points in our DFT code, with a search for lower electronic states and Berry phases (96 atoms): 686 s on 8 vCPUs (AMD EPYC 9755).", "PBEsol single points in our DFT code, with a search for lower electronic states and Berry phases (96 atoms): 144 s on 8 vCPUs (AMD EPYC 9755).", "LDA single points in our DFT code, with a search for lower electronic states and Berry phases (96 atoms): 142 s on 8 vCPUs (AMD EPYC 9755)."]}